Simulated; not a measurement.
{"formula": "Mo2TeSeS2", "space_group": "P3m1", "property": "lattice thermal conductivity", "of": {"temperature_K": 600}, "method": {"name": "the phonons' Boltzmann equation with three-phonon, four-phonon and isotope scattering but none by electrons, and wave-like tunnelling between branches, on forces from r²SCAN+rVV10", "program": "The DFT code, phono3py 4.13 and FourPhonon 1.3, with our own scripts for the force constants", "known_error": "In our test of r²SCAN+rVV10 near 300 K on 14 crystals of layers or chains, and none of molecules, it was typically a factor of 1.4 from the measured value, and mostly too high. None of those was a metal or a magnet, or held hydrogen."}, "notes": ["Te and Se are ordered here on sites with like surroundings, over which a real sample may mix them at random. The conductivity is the ordered model's. Scattering by disorder is left out, so the disordered alloy's may be several times lower, above all where it mixes unlike masses.", "The conductivity is a mean over directions, for the perfect lattice as it is at 0 K, whether or not that survives to this temperature.", "The force constants were fitted to the forces in 118 randomly displaced supercells, without the long-range forces of Born charges, which need a gap.", "Across weak bonds the value is the least sure: in three layered crystals, other random supercells moved it by 11 to 24%, and the ratio of the best direction to the worst by up to 37%.", "The strongest bonds set the cubic forces' share, which says little of a loosely held atom.", "The carriers' medians are weighted by the heat that each mode carries, and that of the free path needn't be the product of the other two. These medians follow whichever modes still carry the heat, so more scattering can raise them.", "The carriers' speed along a direction is only its part that way, and the figures that name no direction are of the mean.", "Branches are counted from the lowest at each wavevector.", "The phonons' mesh has 675 wavevectors, and a listed mode's share of the heat is that of all its equivalent wavevectors together. The modes nearest Γ also stand for the longer waves that the mesh misses, so their shares, and those of the lowest frequencies, depend on the mesh.", "The grains' walls are taken to scatter every phonon. The values by axis within one grain include tunnelling.", "An element's sites are numbered in the order in which the structure lists them.", "The heat capacity and the diffusivity too are the vibrations' alone.", "The supercells' electrons are smeared by 0.2 eV, which weakens any anomaly that comes from the Fermi surface.", "Wavevectors q are in the reciprocal axes of the conventional cell.", "The values leave out spin–orbit coupling."], "caution": "Some of these results are doubtful; see the notes after them.", "values": {"conductivity_W_per_m_K": 17, "conductivity_by_axis_W_per_m_K": {"a": 26, "b": 26, "c": 0.38}, "isotopically_pure_conductivity_W_per_m_K": 18, "conductivity_in_100_nm_grains_W_per_m_K": 11, "conductivity_by_axis_within_one_100_nm_grain_W_per_m_K": {"a": 16, "b": 16, "c": 0.19}, "frequency_below_which_heat_is_carried_in_100_nm_grains_cm-1": {"50%": 100, "90%": 162}, "percent_of_heat_by_the_lowest_three_branches_in_100_nm_grains": 17, "lattice_thermal_diffusivity_mm2_per_s": 8.7, "isochoric_heat_capacity_MJ_per_m3_K": 1.97, "heat_carriers": {"median_free_path_nm": 58, "median_speed_km_per_s": 3.1, "median_lifetime_ps": 14, "percent_of_heat_capacity_that_carries_half_the_heat": 4.2}, "heat_carriers_along_the_best_direction": {"median_speed_km_per_s": 2.6, "median_lifetime_ps": 14, "percent_of_heat_capacity_that_carries_half_the_heat": 2.7}, "heat_carriers_along_the_worst_direction": {"median_speed_km_per_s": 1.4, "median_lifetime_ps": 50, "percent_of_heat_capacity_that_carries_half_the_heat": 0.03}, "frequency_below_which_heat_is_carried_cm-1": {"50%": 88, "90%": 153}, "percent_of_heat_by_frequency_cm-1": {"0 to 20": 2, "20 to 40": 8, "40 to 60": 18, "60 to 80": 12, "80 to 100": 18, "100 to 120": 13, "120 to 140": 14, "140 to 160": 8, "160 to 180": 3, "over 180": 4}, "percent_of_heat_by_branch": {"1": 6, "2": 6, "3": 6, "4": 7, "5": 7, "6": 7, "7 to 36": 61}, "modes_that_carry_the_most_heat": [{"branch": 8, "at": "q = (1/15, 0, 0)", "equivalent_wavevectors": 6, "frequency_cm-1": 40, "speed_km_per_s": 4.4, "lifetime_ps": 38, "percent_of_heat": 1.6}, {"branch": 11, "at": "q = (1/15, 1/15, 1/3)", "equivalent_wavevectors": 12, "frequency_cm-1": 83, "speed_km_per_s": 5.4, "lifetime_ps": 16, "percent_of_heat": 1.1}, {"branch": 2, "at": "q = (1/15, 0, 0)", "equivalent_wavevectors": 6, "frequency_cm-1": 26, "speed_km_per_s": 3.1, "lifetime_ps": 56, "percent_of_heat": 1.0}, {"branch": 12, "at": "q = (1/15, 1/15, 1/3)", "equivalent_wavevectors": 12, "frequency_cm-1": 84, "speed_km_per_s": 5.2, "lifetime_ps": 15, "percent_of_heat": 1.0}, {"branch": 1, "at": "q = (1/15, 0, 0)", "equivalent_wavevectors": 6, "frequency_cm-1": 14, "speed_km_per_s": 2.0, "lifetime_ps": 69, "percent_of_heat": 0.9}, {"branch": 8, "at": "q = (1/15, 0, 1/3)", "equivalent_wavevectors": 6, "frequency_cm-1": 41, "speed_km_per_s": 3.9, "lifetime_ps": 34, "percent_of_heat": 0.9}, {"branch": 9, "at": "q = (0, 1/15, 1/3)", "equivalent_wavevectors": 6, "frequency_cm-1": 44, "speed_km_per_s": 4.3, "lifetime_ps": 42, "percent_of_heat": 0.9}, {"branch": 9, "at": "q = (1/15, 0, 1/3)", "equivalent_wavevectors": 6, "frequency_cm-1": 44, "speed_km_per_s": 4.3, "lifetime_ps": 41, "percent_of_heat": 0.9}], "heat_capacity_weighted_anharmonic_linewidth_percent_of_frequency": 0.69, "cubic_forces_at_classical_thermal_displacements_percent_of_harmonic": 18, "four_phonon_percent_of_heat_carrying_phonons_scattering": 5, "tunnelling_percent_of_conductivity": 0}, "structure": {"cell": {"a": 3.289, "c": 26.134}, "sites": [["Mo", "1a", 0, 0, 0], ["Mo", "1a", 0, 0, 0.4768], ["Mo", "1b", "1/3", "2/3", 0.2343], ["Mo", "1b", "1/3", "2/3", 0.743], ["Te", "1a", 0, 0, 0.6704], ["Te", "1a", 0, 0, 0.8157], ["Se", "1b", "1/3", "2/3", 0.4132], ["Se", "1b", "1/3", "2/3", 0.5404], ["S", "1a", 0, 0, 0.1762], ["S", "1a", 0, 0, 0.2925], ["S", "1b", "1/3", "2/3", 0.0581], ["S", "1b", "1/3", "2/3", 0.9418]], "relaxed_in": "r²SCAN+rVV10", "starting_structure": "a calculated one from the Alexandria database"}, "ground_state": {"method": "r²SCAN+rVV10", "program": "dft", "energy_above_hull_meV_per_atom": 56, "magnetic_order": "none"}, "notes_on_the_results": {"notes": ["In r²SCAN+rVV10 the crystal has no gap, or one of under 0.1 eV. Heat that electrons carry, which is most of a good metal's, is left out, and so is their scattering of phonons. In our test, InAs, InSb and black phosphorus, whose calculated gaps are under 0.1 eV, came within 13% of their measured conductivities. Cu, TiC and θ-TaN came within 15% of the lattice's part in published calculations that have that scattering, but W was 4 times as high. Al was about 2 to 3.5 times as high as published even without it. TiN, HfN, TaC and NbC, which were checked for their high values, were 4 to 9 times as high as published lattice parts.", "The conductivity would be 6% higher without four-phonon scattering, and 17% lower in the relaxation-time approximation.", "Our own correction for the longest sound waves, which phono3py's mesh samples poorly, gives 4% of the conductivity.", "By the fitted force constants, the lowest optical mode at Γ is 18 cm⁻¹, moving the atoms mostly perpendicular to c, with 40% of its kinetic energy on Mo (20% on Mo3 and 13% on Mo4), 35% on Te (18% on Te2 and 17% on Te1), 13% on S and 11% on Se; and the lowest mode of the waves that double the cell, at A, is 9 cm⁻¹, moving the atoms mostly perpendicular to c, with 44% of its kinetic energy on Te (22% on Te1 and 22% on Te2), 34% on Mo (16% on Mo4 and 11% on Mo2) and 19% on Se. Under 40 cm⁻¹ the fit can be off by tens of cm⁻¹, and can hide a weak instability. A mode can be low because its atoms are heavy, so these shares needn't show which atom is held most loosely.", "In its harmonic spectrum, by frozen waves, a mode at Γ or on the zone's boundary is too soft, beside the calculation's noise, to be sure of its frequency or that it's real.", "The remaining notes are on the crystal's structure and ground state.", "The ground state's bands, in r²SCAN+rVV10, touch or overlap only slightly, and that functional can close a real gap."]}, "run_times": {"this_property": ["Drawing of randomly displaced supercells: 2 s on 4 vCPUs (Intel Xeon).", "r²SCAN+rVV10 single point, 122 runs: from 14 s (60 atoms, 15 k-points) to 2.4 min (60 atoms, 48 k-points) on 16 vCPUs, summing to 92 min.", "phono3py and FourPhonon, phonon Boltzmann transport with three-phonon scattering and randomly sampled four-phonon processes, after a fit of force constants to given forces (12 atoms, 675 three-phonon q-points): 4.8 min on 16 vCPUs (AMD EPYC).", "Together these used 26 vCPU-hours."]}}